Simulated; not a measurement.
{"property": "how strain changes a point defect's energies", "host": "fluorite-type NiSi2", "formula": "NiSi2", "defect": "Li on a site of Ni", "symbol": "Li_Ni", "method": "Plane-wave PAW DFT, in a supercell of 96 sites with 6×6×6 k-points, Methfessel–Paxton smearing of 0.2 eV and the defect's own symmetry, at 0 K and without vibrations, dispersion or spin–orbit coupling. It started on that site and was rattled and relaxed, and no other site was searched. PBEsol relaxed the atoms to 0.005 eV/Å without strain, and to 0.01 at each strain of the series. r²SCAN and RPBE each moved the atoms again, without strain. Each method has its own lattice and elastic constants, and its cutoff's middle is 390 eV in PBEsol, 570 eV in r²SCAN and 390 eV in RPBE. Each relaxed cell was searched for lower electronic states of that symmetry. A strained one starts from the unstrained structure and magnetic order, so another form may come lower under strain. Dipoles come from the stress less the perfect supercell's, averaged over the defect's own symmetry.", "known_error": "On about 4×4×4 k-points the main method (PBEsol, or RPBE in Fe, Co and Ni) missed 63 measured volumes of solutes and vacancies in elemental metals by just over 25% of their mean size on average, with every clear sign right, which narrowly fails a mark that was set beforehand. It was worst in iron and for both vacancies that were checked, whose contractions came out about twice the measured ones. No compound was checked. The series' departures from straight lines depend on the k-mesh, and are unsure.", "definitions": "Strain and stress are positive in tension. The conventional cell's a lies along x and its b in the plane of x and y, and tensors are listed as xx, yy, zz, yz, xz and xy. The elastic dipole is minus the formation energy's slope in the strain, with the atoms' chemical potentials fixed. The relaxation volume is that energy's slope in the pressure, where 1 Å³ is 6.24 meV/GPa. It's the crystal's change of volume at a fixed number of sites. An atom's listed neighbours are only its nearest, and may leave out bonds that are over about a tenth longer. Under biaxial strain the crystal is a film on the named plane with a free face, and under uniaxial stress a bar along the named direction with free sides, both by linear elasticity.", "notes": [], "host_crystal": {"space_group": "Fm-3m", "a_b_c_Å": {"PBEsol": [5.39, 5.39, 5.39], "r²SCAN": [5.386, 5.386, 5.386], "RPBE": [5.479, 5.479, 5.479]}, "volume_per_atom_Å3": {"PBEsol": 13.05, "r²SCAN": 13.02, "RPBE": 13.7}, "bulk_modulus_GPa": {"PBEsol": 160, "r²SCAN": 162, "RPBE": 138}, "elastic_constants_in_PBEsol_GPa": {"C11": 198, "C12": 141, "C44": 81}}, "structure_in_PBEsol": {"point_group_within_0.04_Å": "m-3m", "in_words": "One Li has 8 Si at 2.36 Å, and lies on a site of Ni, which in the perfect crystal has 8 neighbours at a mean 2.33 Å.", "nearest_atoms_Å": ["Li 0.00 0.00 0.00", "Si 1.36 1.36 1.36", "Si -1.36 1.36 -1.36", "Si -1.36 -1.36 1.36", "Si -1.36 -1.36 -1.36", "Si 1.36 1.36 -1.36", "Si 1.36 -1.36 1.36", "Si 1.36 -1.36 -1.36", "Si -1.36 1.36 1.36"]}, "Bader_charges_and_volumes_in_PBEsol": "Li +0.76 e and 2.6 Å³; the perfect host's Ni -0.98 e and 13.4 Å³; the perfect host's Si +0.49 e and 12.9 Å³", "elastic_dipole_eV": {"PBEsol": [4.1, 4.1, 4.1, 0.0, 0.0, 0.0], "r²SCAN": [4.6, 4.6, 4.6, 0.0, 0.0, 0.0], "RPBE": [4.2, 4.2, 4.2, 0.0, 0.0, 0.0]}, "relaxation_volume_Å3": {"PBEsol": 4.1, "r²SCAN": 4.6, "RPBE": 4.8}, "slopes_of_the_formation_energy": {"meV_per_%_of_biaxial_strain": {"(0 0 1)": {"PBEsol": -23, "r²SCAN": -28, "RPBE": -24}}, "meV_per_%_of_strain_under_uniaxial_stress": {"[1 0 0]": {"PBEsol": -7, "r²SCAN": -8, "RPBE": -7}}}, "agreement_of_the_methods": "Each of the defect's volumes and slopes has 3 methods. Of the 3 that aren't close to zero, they agree on every sign, and their range is a median 17% of the largest size.", "series_in_PBEsol": {"hydrostatic_pressure": {"volume_change_%": [-1.5, 0.0, 1.5], "pressure_GPa": [2.49, 0.0, -2.32], "defect": {"change_in_formation_energy_meV": [58, 0, -65], "mean_distance_from_Li_to_its_8_nearest_Si_Å": [2.336, 2.356, 2.375]}}, "biaxial_strain_on_(0 0 1)": {"strain_%": [-2.0, -1.0, 0.0, 1.0, 2.0], "stress_GPa": [-3.0, -1.44, 0.0, 1.37, 2.76], "volume_change_per_unit_strain": 0.57, "defect": {"change_in_formation_energy_meV": [-68, -15, 0, -38, -72], "mean_distance_from_Li_to_its_8_nearest_Si_Å": [2.351, 2.353, 2.356, 2.367, 2.381]}}, "uniaxial_stress_along_[1 0 0]": {"strain_%": [-1.0, 0.0, 1.0], "stress_GPa": [-0.8, 0.0, 0.81], "volume_change_per_unit_strain": 0.17, "defect": {"change_in_formation_energy_meV": [-1, 0, -20], "mean_distance_from_Li_to_its_8_nearest_Si_Å": [2.355, 2.356, 2.359]}}}, "run_times": ["PBEsol relaxation, in the DFT code (96 atoms): 29 s on 16 vCPUs (Intel Xeon 6975P-C).", "PBEsol relaxation and search for lower states of the perfect supercell, in the DFT code (96 atoms): 55 s on 16 vCPUs (AMD EPYC).", "PBEsol relaxation and search for lower states, in the DFT code (96 atoms): 129 s on 16 vCPUs (Intel Xeon 6975P-C).", "PBEsol relaxations and searches for lower states under strain of the perfect supercell, in the DFT code, 3 runs (96 atoms): 97 to 246 s each on 16 vCPUs (AMD EPYC).", "PBEsol relaxations and searches for lower states under strain, in the DFT code, 3 runs (96 atoms): 174 to 901 s each on 16 vCPUs (Intel Xeon 6975P-C, Intel Xeon Platinum 8488C).", "r²SCAN relaxation and search for lower states of the perfect supercell, in the DFT code (96 atoms): 91 s on 16 vCPUs (AMD EPYC).", "r²SCAN relaxation and search for lower states, in the DFT code (96 atoms): 227 s on 16 vCPUs (AMD EPYC).", "RPBE relaxation and search for lower states of the perfect supercell, in the DFT code (96 atoms): 55 s on 16 vCPUs (AMD EPYC).", "RPBE relaxation and search for lower states, in the DFT code (96 atoms): 175 s on 16 vCPUs (Intel Xeon)."]}